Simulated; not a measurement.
{"formula": "TeSe2", "space_group": "R-3m", "property": "quasiparticle band gap", "method": {"name": "G₀W₀ from HSE06, without phonons or spin–orbit coupling, but for the values that name the coupling", "program": "dft", "known_error": "In our tests on six crystals whose gaps in r²SCAN are too narrow to start from, G₀W₀ from HSE06 without spin–orbit coupling was 0.1 to 0.5 eV wider than the measured gap."}, "notes": ["For the gap with spin–orbit coupling, each band edge is moved as the coupling moves it in r²SCAN.", "The DFT code gives the quasiparticle levels, and our own scripts extrapolate them in plane waves and k-points and interpolate them onto a denser mesh of k-points.", "Coordinates of k are in the reciprocal axes of the conventional cell."], "values": {"band_gap_eV": 0.51, "gap_type": "indirect", "valence_top_at": "near k = (0.08, 0.08, 1.49)", "conduction_bottom_at": "zone-boundary point k = (0, 0, 1.5)", "least_direct_gap_eV": 0.98, "least_direct_gap_at": "zone-boundary point k = (0, 0, 1.5)", "numerical_error_eV": 0.07, "quasiparticle_weight_at_valence_top": 0.75, "quasiparticle_weight_at_conduction_bottom": 0.78, "gap_between_the_same_states_in_HSE06_eV": 0.44, "gap_between_the_same_states_with_bare_exchange_eV": 3.9, "band_gap_with_spin_orbit_eV": 0.42, "least_direct_gap_with_spin_orbit_eV": 0.86}, "structure": {"cell": {"a": 3.92, "c": 20.69}, "sites": [["Te", "3a", 0, 0, 0], ["Se", "6c", 0, 0, 0.4141]], "relaxed_in": "r²SCAN+rVV10", "starting_structure": "a calculated one from the Open Quantum Materials Database"}, "ground_state": {"method": "r²SCAN+rVV10", "program": "dft", "energy_above_hull_meV_per_atom": 48, "band_gap_eV": 0.23, "band_gap_with_spin_orbit_eV": 0.14, "magnetic_order": "none"}, "notes_on_the_results": {"notes": ["At their nearest, the two edges' k-points lie 0.25 Å⁻¹ apart.", "On 196 k-points, with the screening and the empty bands cut off at 100 eV, G₀W₀'s gap is an unconverged 0.48 eV. Extrapolating the mesh, from 64 and 196 points, changes that by −0.02 eV. Extrapolating the basis, by runs with harder PAW files and cutoffs of up to 400 eV on a coarser mesh, and by a remainder that is fitted to higher cutoffs in small cells, changes it by +0.05 eV. An edge lies between the mesh's points, where the correction is interpolated. The numerical error is about ±0.07 eV, mostly from the basis.", "The remaining notes are on the crystal's structure and ground state.", "The crystal lies 48 meV per atom above another structure of this formula, one from the Materials Project in space group C2, whose strongest bonds, judged by their lengths, form chains."]}, "run_times": {"this_property": ["G₀W₀@HSE06 quasiparticle energies with their ground state, 2 runs (3 atoms, 232 bands, 100 eV screening cutoff): 9 s (4 k-points) and 20 s (64 k-points) on 4 vCPUs (AMD EPYC).", "G₀W₀@HSE06 quasiparticle energies with their ground state, 4 runs (3 atoms): from 6 s (4 k-points, 466 bands, 165 eV screening cutoff) to 20 s (196 k-points, 232 bands, 100 eV screening cutoff) on 16 vCPUs (AMD EPYC), summing to 49 s.", "r²SCAN+rVV10 single point with band energies, 2 runs (3 atoms, 256 k-points): 6 s (bands at 34 k-points) and 6 s (bands at 2 k-points) on 4 vCPUs (AMD EPYC).", "r²SCAN single point, 2 runs (3 atoms): 4 s (108 k-points) and 6 s (500 k-points) on 4 vCPUs (AMD EPYC).", "r²SCAN single point with band energies, 3 runs (3 atoms, 256 k-points): from 8 s (bands at 156 k-points) to 13 s (bands at 37 k-points) on 4 vCPUs, summing to 30 s.", "r²SCAN+SOC single point with band energies (3 atoms, 196 k-points, with a search for the band edges over many further k-points): 12 s on 4 vCPUs (AMD EPYC).", "r²SCAN single point with band energies (3 atoms, 256 k-points, bands at 2 k-points): 5 s on 4 vCPUs (AMD EPYC).", "Together these used 20 vCPU-minutes."]}}